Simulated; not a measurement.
{"formula": "FeSnSbO6", "space_group": "P4_2nm", "property": "magnetic ordering temperature, exchange couplings and magnons", "method": {"name": "r²SCAN+U (U = 2.5 eV on Fe) fit to collinear orders' energies, with a classical Monte Carlo", "program": "The DFT code and UppASD 6.0.2", "known_error": "On oxides and fluorides with a U it was mostly too low, and came within a quarter of the measured ordering temperature for 7 of 9 in our first test but only 1 of 11 in a second, where it gave 0.1 to 2 times the measured one, and it was far too high for a ferromagnetic iodide."}, "notes": ["These values belong to the calculated collinear order, which may well not be the real one, and another order would have others.", "The couplings are from the energies of collinear orders, with the relaxed crystal held. 14 runs were made, in cells of up to 36 atoms. The k-meshes have 24 to 75 points.", "The model leaves out anisotropy, which can hold a collinear order against a small gain.", "The Curie–Weiss temperature is much rougher than an ordering temperature, and can have the wrong sign where couplings compete.", "A coupling's neighbours are the number of such pairs that an atom of its first site has, on average.", "With the same couplings, quantum spins S would have mean-field and Curie–Weiss temperatures (S + 1)/S times as large as these classical ones.", "With a U the couplings and magnons may still be too strong. Classical spins order too low, which can hide that in the temperature.", "The values leave out spin–orbit coupling.", "The remaining notes are on the crystal's structure and ground state.", "In our tests on oxides, the gap in r²SCAN with a U missed measured ones by 0.5 eV on average, and was about as often too wide as too narrow.", "r²SCAN+U can choose the wrong magnetic order, or give one to a crystal that really has none."], "caution": "Some of these results are doubtful; see the notes after them.", "values": {"neel_temperature_K": null, "mean_field_temperature_K": null, "curie_weiss_temperature_K": -72, "model_keeps_the_order": false, "magnon_bandwidth_meV": null, "mean_spins_with_what_they_induce_μB": {"Fe": 5.0}, "chief_couplings": [{"pair": "Fe–Fe", "distance_Å": 4.69, "neighbours": 4, "spins": "half opposed", "J_meV": -0.26}, {"pair": "Fe–Fe", "distance_Å": 5.74, "neighbours": 4, "spins": "half opposed", "J_meV": -0.92}, {"pair": "Fe–Fe", "distance_Å": 5.74, "neighbours": 4, "spins": "half opposed", "J_meV": -0.66}, {"pair": "Fe–Fe", "distance_Å": 6.63, "neighbours": 2, "spins": "opposed", "J_meV": -5.51}, {"pair": "Fe–Fe", "distance_Å": 9.37, "neighbours": 2, "spins": "parallel", "J_meV": -0.06}]}, "structure": {"cell": {"a": 4.686, "c": 9.366}, "sites": [["Fe", "2a", 0, 0, 0], ["Sn", "2a", 0, 0, 0.3321], ["Sb", "2a", 0, 0, 0.666], ["O", "4c", 0.19, 0.19, 0.8298], ["O", "4c", 0.1994, 0.1994, 0.1641], ["O", "4c", 0.195, 0.195, 0.5045]], "relaxed_in": "r²SCAN+U (U = 2.5 eV on Fe)", "starting_structure": "a guess, made by putting other elements into another crystal's structure, and relaxing or resizing it with learned potentials"}, "ground_state": {"method": "r²SCAN+U", "program": "dft", "energy_above_hull_meV_per_atom": 0, "magnetic_order": "antiferromagnetic"}, "notes_on_the_results": {"notes": ["They are fitted to E = −Σ J e·e over pairs of unit vectors, so a positive J favours parallel spins. There are 5 couplings, out to 9.4 Å, which take in those of longer bonds. The fit has no separate term for 3 bonds within that reach. The fit misses the energies by 0.01 meV per spin, where those energies span 15 meV per spin.", "All of one atom's couplings add up to: Fe +10.9 meV. In such a sum each counts as positive where it favours this order. In the model, parallel spins lie 15 meV per spin above this order, with the structure held.", "Cooled in UppASD, the model ends in a spiral or canted state, 0.22 meV per spin below this order. That gain is 3.9% of the cooled state's energy. In that state the Fe–Fe pairs at 5.74 Å that are parallel in this order have a mean cosine of −0.14, and the Fe–Fe pairs at 5.74 Å that are opposed in this order have a mean cosine of −0.14.", "In a classical Monte Carlo (UppASD) the cooled state orders at 5.6 K, against 44 K in mean field. Since that state isn't the collinear order that was calculated, neither of its temperatures is given as a value. In one direction its order has next to no stiffness, since its layers or chains are hardly coupled or since couplings cancel, and a lone layer or chain of such spins never quite orders. So the Monte Carlo's figure is only an estimate: the temperature at which the order spreads across the finite sample that was simulated, or across one of its layers. Whether and where the real crystal orders would depend on its anisotropy and on quantum fluctuations, which are left out."]}, "run_times": {"this_property": ["r²SCAN+U single point, 5 runs (36 atoms, spin-polarised): from 19 s (24 k-points) to 27 s (32 k-points) on 16 vCPUs (AMD EPYC), summing to 1.8 min.", "r²SCAN+U single point, 9 runs (spin-polarised): from 28 s (18 atoms, 75 k-points) to 79 s (36 atoms, 24 k-points) on 4 vCPUs (AMD EPYC), summing to 6.2 min.", "UppASD, classical Heisenberg Monte Carlo temperature scan with the model's ground state (4 spins and 32 couplings per cell, supercells of some thousands of spins): 61 s on 16 vCPUs (AMD EPYC).", "Together these used 70 vCPU-minutes."]}}